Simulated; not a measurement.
{"formula": "KAsS3", "space_group": "P2_1", "property": "band gap", "method": {"name": "HSE06, without phonons or spin–orbit coupling, but for the values that name the coupling", "program": "dft", "known_error": "In our tests on 150 semiconductors to which it gave 1 to 4 eV, HSE06 missed the measured gap by 0.3 eV on average, and was up to about 1 eV too narrow in ionic ones."}, "notes": ["HSE06's band edges were sought on its k-mesh, at points where the ground state's bands lie at or near their edges, and where its own levels pointed to a narrower gap. So a place that symmetry doesn't fix is usually taken from those bands, and is only rough.", "Coordinates of k are in the reciprocal axes of the conventional cell."], "values": {"band_gap_eV": 2.67, "gap_type": "indirect", "valence_top_at": "near k = (0.37, 0, 0.37)", "conduction_bottom_at": "near k = (0.32, 0, −0.42)", "least_direct_gap_eV": 2.71, "least_direct_gap_at": "zone-boundary point k = (0.5, 0, 0)", "band_gap_with_spin_orbit_eV": 2.63}, "structure": {"cell": {"a": 4.606, "b": 7.442, "c": 7.674, "beta": 98.87}, "sites": [["K", "2a", 0.0523, 0, 0.1839], ["As", "2a", 0.2751, 1.0218, 0.7556], ["S", "2a", 0.0974, 0.3729, 0.4314], ["S", "2a", 0.4102, 0.5684, 0.4565], ["S", "2a", 0.4836, 0.8117, 0.9199]], "relaxed_in": "r²SCAN+rVV10", "starting_structure": "a calculated one from the Alexandria database"}, "ground_state": {"method": "r²SCAN+rVV10", "program": "dft", "energy_above_hull_meV_per_atom": 0, "band_gap_eV": 2.06, "magnetic_order": "none"}, "notes_on_the_results": {"notes": ["At their nearest, the two edges' k-points lie 0.18 Å⁻¹ apart.", "The gap with spin–orbit coupling is HSE06's, less the 0.04 eV that the coupling takes from the gap in r²SCAN on this structure."]}, "run_times": {"this_property": ["HSE06 single point with band energies (10 atoms, 45 k-points, bands at 9 k-points): 49 s on 16 vCPUs (Intel Xeon).", "r²SCAN single point, 2 runs (10 atoms): 12 s (144 k-points) and 13 s (45 k-points) on 4 vCPUs.", "r²SCAN single point with band energies (10 atoms, 45 k-points, bands at 105 k-points): 12 s on 16 vCPUs (Intel Xeon).", "r²SCAN single point with band energies, 2 runs (10 atoms, 45 k-points): 6 s (bands at 10 k-points) and 13 s (bands at 66 k-points) on 4 vCPUs (AMD EPYC).", "r²SCAN+SOC single point with band energies (10 atoms, 45 k-points, with a search for the band edges over many further k-points): 32 s on 16 vCPUs (Intel Xeon).", "Together these used 28 vCPU-minutes.", "Of these, the runs added for a study of the band edges with spin–orbit coupling (methods run: r²SCAN, r²SCAN+SOC) used 15 vCPU-minutes.", "A calculation may also rest on runs that weren't added for it."]}}